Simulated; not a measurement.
{"property": "core-level binding energies and their shifts (XPS)", "surface": "fluorinated monoclinic HfO₂(-111), with 18.3 F per nm²", "species": "aniline (aniline), adsorbed whole. Its N is bonded to 1 Hf of the surface. It donates 2 hydrogen bonds. Within the slab 3 Hf–O and 6 Hf–F bonds opened and 5 Hf–F bonds formed.", "structure_from": "r²SCAN+rVV10 in our DFT code relaxed it, after a search with a learned potential. It's the lowest structure found in which the adsorbate stays whole, and its reactions, which may lead lower, weren't searched for. In that functional it lies at -1.57 eV from the clean slab and the free adsorbate.", "series": ["Core levels after adsorption of ammonia and the primary amines, RNH2, on fluorinated monoclinic HfO₂(-111), with 18.3 F per nm², changing the group R", "Core levels after adsorption of aniline on fluorinated crystalline oxides, changing the oxide", "Core levels after adsorption of aniline on monoclinic HfO₂(-111), changing how the surface is ended"], "slab": "The slab was cut from the bulk crystal, with 3 trilayers, of which the lowest is held. Some of the top layer's O were each exchanged for two F, at places that were sought with the learned potential PET-MAD and ranked in r²SCAN+rVV10. That layer is an oxyfluoride, with about a quarter of the F below the surface. Its back has the same ending, which is held too. Here its cell has 48 F, 36 Hf, 48 O, N, 6 C and 7 H in all, on 1.31 nm², which makes 0.76 of the added species per nm². The clean face is metastable, as a rearranged form of a slab of 132 atoms lies about 2.0 eV lower in r²SCAN+rVV10.", "definition": "A binding energy is the energy that takes one electron out of that atom's core shell, with the other electrons relaxed and the nuclei held, as in the main line of an X-ray photoelectron spectrum (XPS). It counts from the clean face's vacuum level, with the substrate's own lines held where they are on the clean face, as spectra are aligned in practice. A measured spectrum counts from the sample's Fermi level, and so lies several eV lower, so it's the distances between the lines here, the substrate's included, that compare with one. A shift is this line less the other, so that a positive one is a higher binding energy. Its initial-state part is the change in the depth of the shell's Kohn–Sham level without a hole, and its final-state part is the rest, which is negative where the hole is better screened. Satellites, multiplets and vibrations are left out.", "method": "Plane-wave PAW DFT in VASP 6.6.1, in r²SCAN, HSE06 and PBEsol, all on that one structure, with a cutoff of 450 eV, real-space projectors, Gaussian smearing of 0.05 eV, the Γ point, and the Coulomb kernel cut off across the vacuum. The PAW files are F, Hf_sv_GW, O, N_GW, C and H. Each energy is the difference of two self-consistent total energies, with and without the hole (ΔSCF). The hole is spherical and has no spin, and the rest of the core is frozen. The runs have no spin. The electron leaves the slab. Our own classical correction turns the thin slab, with a hole in every cell, into a thick solid with one hole. It treats the hole as a charge in a layered dielectric (after Komsa and Pasquarello, Phys. Rev. Lett. 110, 095505, 2013), whose permittivity is the slab's own answer to a field in r²SCAN. With a hole the bands' fillings are held, with few or no empty bands, so VASP's warnings of too few bands and of their order are expected. The energy is minimised until a step gains under 3 meV, or for at most 16 steps (twice, if those still gain over 30), in PBEsol from the ground state's orbitals, and then in each other functional from the last one's. That aims at the state which grows out of the ground state, though where the hole pulls an empty level down, electrons can drift into it. Charges are Bader's, from critic2, and count the hole's own. They're only a rough guide to a shift, since a hole makes its atom's basin swell, and the border between two atoms of one element moves easily. So a species' gain of Bader electrons overstates what the hole draws from the slab, most of all where its atom is bonded to the surface. A bond here is a distance within about 0.4 Å of the sum of two covalent radii.", "scale": "The calculation gives only differences, so each functional is made to match one measured line of each element, which no shift depends on: N 1s at 405.52 eV in NH3 gas (as given by Jana and Herbert, 2023); C 1s at 290.84 eV in CH4 gas (as given by Wang and Chong, 2025); Hf 4f7/2 at 14.2 eV from the Fermi level in hafnium (as given by the X-Ray Data Booklet), with HSE06 made to match r²SCAN on HfCl4 gas instead; O 1s at 539.9 eV in H2O gas (as given by Ozaki et al., 2016); F 1s at 694.31 eV in HF gas (as given by Beach, 1985). ", "known_errors": "Our lab check was on OH, water and small molecules on oxides, half of them on TiO₂. r²SCAN missed 14 measured shifts between two lines of one element in one sample by 0.30 eV on average, or 11% of their mean size (HSE06 by 0.31 eV and PBEsol by 0.29 eV), and by 1.1 at most, and had the right sign in 14 of the 14 of 0.2 eV or more. It missed 4 distances between lines of unlike elements by 0.34 eV on average, or 0.16% (HSE06 by 0.26 eV and PBEsol by 0.53 eV), and by 0.5 at most. That met our own marks. It had no case like this one, with such a species on this sort of substrate, so these values' errors may be larger. A transition metal's own line in a compound is less sure: r²SCAN missed 6 measured shifts of Ti, Cr, Fe and Co between gases by 0.45 eV on average, or 18% (HSE06 by 0.30 eV). The scale of Hf is set in a metallic crystal, and carries over to other materials less well. On such scales r²SCAN's binding energies of gases were off from measurements by -0.1 to +0.1 eV for Sn, -1.2 to -0.3 eV for Ti, -1.1 to -0.3 eV for Cr, +0.3 to +0.4 eV for Fe and +0.2 to +0.9 eV for Co (at most 0.3%), and no other element was tested. A distance between such a line and another element's has that error too, and shifts between like compounds should be surer. On the molecules by which we chose the PAW files, r²SCAN's shifts differed on average from those of all-electron PySCF, whose whole core relaxes, by 0.04 eV for N (1%; 8 molecules; 0.02 eV in the final-state part alone), 0.05 eV for C (1%; 10 molecules; 0.03 eV in the final-state part alone), 0.04 eV for Hf (2%; 3 molecules; 0.25 eV in the final-state part alone), 0.03 eV for O (2%; 8 molecules; 0.05 eV in the final-state part alone) and 0.03 eV for F (3%; 8 molecules; 0.01 eV in the final-state part alone). In tests on a few insulators and semiconductors, a line moved by 0.03 eV on average and 0.16 at most with the holes twice as far apart, at the same coverage (21 holes, in PBEsol); by 0.03 eV on average and 0.10 at most with a thicker slab (9 holes, in PBEsol); by 0.01 eV on average and 0.08 at most with a finer k-mesh (15 holes, in PBEsol); by 0.03 eV on average and 0.13 at most with a cutoff of 600 eV and exact projectors (9 holes, in r²SCAN). Between our thin slabs of one compound, the distance of the substrate's own lines from each other varies by up to about 0.4 eV (0.7 in SrTiO₃). No shift of a surface species from a free molecule was checked against measurements, and such a one also has the error of the face's vacuum level. The lines are for this coverage, and include the field of the species in the other cells. In three PBEsol tests outside metals, a quarter of the coverage moved a line by 0.14 to 0.37 eV, or 14 to 27% of the species' change to the vacuum level. A line also depends on its structure: bonds 0.02 Å shorter moved one molecule's Hf 4f by 0.22 eV.", "not_calculated": "The lines of 3 further sorts of atom in or beside the species.", "substrate": {"about": "Its own lines are of a hole on one atom near the clean slab's middle, which is only 5 Å under its outermost atoms, moved by their initial-state shifts to the mean of that element's atoms there.", "binding_energy_eV": {"Hf 4f7/2": {"r²SCAN": 23.8, "HSE06": 23.9, "PBEsol": 23.3}, "O 1s": {"r²SCAN": 537.84, "HSE06": 537.95, "PBEsol": 537.83}}, "standard_deviation_of_those_atoms'_levels_in_r²SCAN_eV": {"Hf": 0.08, "O": 0.21}, "electronic_permittivity_in_the_slab's_middle_in_r²SCAN": 4.4, "change_of_the_vacuum_level_from_the_clean_face's_in_r²SCAN_eV": -0.94}, "lines": [{"line": "N 1s", "atom": "N1", "which_is": "N in aniline, bonded to 2 H and C, and to Hf of the surface", "atoms_like_it_with_itself": 1, "bond_lengths_ang": {"H": [1.02, 1.02], "C": [1.45], "surface Hf": [2.36]}, "hydrogen_bonds": ["donated to F, 2.12 Å from the H", "donated to F, 2.02 Å from the H"], "height_over_the_clean_face's_outermost_heavy_atom_ang": -0.1, "binding_energy_eV": {"r²SCAN": 406.84, "HSE06": 406.99, "PBEsol": 406.73}, "shifts": [{"from": "free aniline's N bonded to 2 H and C", "eV": {"r²SCAN": 1.56, "HSE06": 1.71, "PBEsol": 1.42}, "initial-state_part_in_r²SCAN_eV": 3.0, "final-state_part_in_r²SCAN_eV": -1.44}], "in_r²SCAN": {"bader_charge_without_and_with_the_hole_e": [-1.34, -1.31], "species'_gain_of_bader_electrons_with_the_hole": 0.18, "correction_for_the_hole's_images_already_included_eV": 2.65}}, {"line": "C 1s", "atom": "C2", "which_is": "C in aniline, bonded to 2 C and N", "atoms_like_it_with_itself": 1, "bond_lengths_ang": {"C": [1.39, 1.39], "N": [1.45]}, "height_over_the_clean_face's_outermost_heavy_atom_ang": 0.9, "binding_energy_eV": {"r²SCAN": 292.14, "HSE06": 292.25, "PBEsol": 292.12}, "shifts": [{"from": "free aniline's C bonded to N and 2 C", "eV": {"r²SCAN": 0.81, "HSE06": 0.84, "PBEsol": 0.72}, "initial-state_part_in_r²SCAN_eV": 1.96, "final-state_part_in_r²SCAN_eV": -1.15}], "in_r²SCAN": {"bader_charge_without_and_with_the_hole_e": [0.18, -0.89], "species'_gain_of_bader_electrons_with_the_hole": 0.11, "correction_for_the_hole's_images_already_included_eV": 2.83}}, {"line": "C 1s", "atom": "C3", "which_is": "C in aniline, bonded to H and 2 C", "atoms_like_it_with_itself": 5, "bond_lengths_ang": {"H": [1.08], "C": [1.39, 1.39]}, "height_over_the_clean_face's_outermost_heavy_atom_ang": 1.4, "binding_energy_eV": {"r²SCAN": 290.76, "HSE06": 290.86, "PBEsol": 290.76}, "shifts": [{"from": "free aniline's C bonded to H and 2 C (the one at 289.86 eV in r²SCAN, 1.39 and 1.40 Å from its heavy neighbours)", "eV": {"r²SCAN": 0.9, "HSE06": 0.95, "PBEsol": 0.8}, "initial-state_part_in_r²SCAN_eV": 1.85, "final-state_part_in_r²SCAN_eV": -0.95}], "in_r²SCAN": {"bader_charge_without_and_with_the_hole_e": [-0.04, -1.24], "species'_gain_of_bader_electrons_with_the_hole": 0.1, "range_of_the_like_atoms'_initial-state_shifts_from_this_one_eV": [-0.16, 0.13], "correction_for_the_hole's_images_already_included_eV": 2.86}}, {"line": "Hf 4f7/2", "atom": "Hf4", "which_is": "surface Hf bonded to 3 O and 3 F, and to N of the species", "atoms_like_it_with_itself": 1, "bond_lengths_ang": {"O": [1.96, 2.0, 2.13], "F": [2.04, 2.1, 2.21], "species N": [2.36]}, "height_over_the_clean_face's_outermost_heavy_atom_ang": -2.2, "doubt": "Its energy was slow to settle, probably as electrons drifted into a level that the hole pulls down. So every functional's value may include some or all of that transfer, and a measured line may be split, or lie higher. ", "binding_energy_eV": {"r²SCAN": 24.41, "HSE06": 24.56, "PBEsol": 23.89}, "shifts": [{"from": "the substrate's own line", "eV": {"r²SCAN": 0.61, "HSE06": 0.66, "PBEsol": 0.59}, "initial-state_part_in_r²SCAN_eV": 0.55, "final-state_part_in_r²SCAN_eV": 0.06}], "in_r²SCAN": {"bader_charge_without_and_with_the_hole_e": [2.65, 2.76], "correction_for_the_hole's_images_already_included_eV": 2.44}}, {"line": "O 1s", "atom": "O5", "which_is": "surface O bonded to 3 Hf", "atoms_like_it_with_itself": 3, "bond_lengths_ang": {"Hf": [2.04, 2.08, 2.1]}, "height_over_the_clean_face's_outermost_heavy_atom_ang": -4.7, "binding_energy_eV": {"r²SCAN": 537.36, "HSE06": 537.47, "PBEsol": 537.37}, "shifts": [{"from": "the substrate's own line", "eV": {"r²SCAN": -0.48, "HSE06": -0.47, "PBEsol": -0.46}, "initial-state_part_in_r²SCAN_eV": -0.37, "final-state_part_in_r²SCAN_eV": -0.11}], "in_r²SCAN": {"bader_charge_without_and_with_the_hole_e": [-1.27, -0.77], "range_of_the_like_atoms'_initial-state_shifts_from_this_one_eV": [-0.03, 0.21], "correction_for_the_hole's_images_already_included_eV": 2.24}}, {"line": "F 1s", "atom": "F6", "which_is": "surface F bonded to 2 Hf", "atoms_like_it_with_itself": 2, "bond_lengths_ang": {"Hf": [1.98, 2.43]}, "height_over_the_clean_face's_outermost_heavy_atom_ang": -0.4, "binding_energy_eV": {"r²SCAN": 692.14, "HSE06": 692.16, "PBEsol": 692.02}, "in_r²SCAN": {"bader_charge_without_and_with_the_hole_e": [-0.72, 0.0], "range_of_the_like_atoms'_initial-state_shifts_from_this_one_eV": [0.0, 0.27], "correction_for_the_hole's_images_already_included_eV": 2.5}}, {"line": "F 1s", "atom": "F7", "which_is": "surface F bonded to 2 Hf", "atoms_like_it_with_itself": 2, "bond_lengths_ang": {"Hf": [2.05, 2.14]}, "height_over_the_clean_face's_outermost_heavy_atom_ang": -1.1, "binding_energy_eV": {"r²SCAN": 692.94, "HSE06": 692.98, "PBEsol": 692.77}, "in_r²SCAN": {"bader_charge_without_and_with_the_hole_e": [-0.73, -0.01], "range_of_the_like_atoms'_initial-state_shifts_from_this_one_eV": [0.0, 0.46], "correction_for_the_hole's_images_already_included_eV": 2.43}}, {"line": "Hf 4f7/2", "atom": "Hf8", "which_is": "surface Hf bonded to 4 O and 4 F", "atoms_like_it_with_itself": 3, "bond_lengths_ang": {"O": [2.0, 2.11, 2.14, 2.16], "F": [2.05, 2.15, 2.19, 2.45]}, "height_over_the_clean_face's_outermost_heavy_atom_ang": -2.7, "binding_energy_eV": {"r²SCAN": 24.66, "HSE06": 24.79, "PBEsol": 24.11}, "shifts": [{"from": "the substrate's own line", "eV": {"r²SCAN": 0.86, "HSE06": 0.9, "PBEsol": 0.81}, "initial-state_part_in_r²SCAN_eV": 0.7, "final-state_part_in_r²SCAN_eV": 0.16}], "in_r²SCAN": {"bader_charge_without_and_with_the_hole_e": [2.69, 2.86], "range_of_the_like_atoms'_initial-state_shifts_from_this_one_eV": [-0.01, 0.09], "correction_for_the_hole's_images_already_included_eV": 2.32}}], "agreement_of_the_functionals": {"shifts_whose_sign_they_agree_on": 6, "shifts_whose_sign_they_disagree_on": 0, "their_mean_span": "0.12 eV, or 14% of the shifts' mean size"}, "clean_face's_top_atoms'_binding_energies_in_r²SCAN_eV": ["F bonded to Hf, 0.0 Å deep: 690.96", "Hf bonded to 5 F and 3 O, 1.8 Å deep: 24.59", "O bonded to 3 Hf, 1.9 Å deep: 538.40", "F bonded to 2 Hf, 0.9 Å deep: 692.22", "F bonded to 3 Hf, 1.4 Å deep: 693.89", "Hf bonded to 5 F and 4 O, 2.1 Å deep: 25.17", "Hf bonded to 3 O and 4 F, 2.2 Å deep: 24.73", "Hf bonded to 3 F and 4 O, 2.7 Å deep: 24.60"], "structure": {"about": "In Å, with z along the outward normal. The atoms with lines are numbered, and the rest of the species and the slab's nearest atoms follow.", "cell_ang": [[11.87, 0.0, 0.0], [-4.945, 11.033, 0.0], [0.0, 0.0, 25.0]], "atoms": ["N1 0.00 0.00 0.00", "C2 -0.87 0.63 0.98", "C3 -1.97 -0.07 1.47", "Hf4 -0.87 0.21 -2.18", "O5 2.70 6.20 -4.62", "F6 3.48 4.18 -0.35", "F7 1.27 2.68 -1.03", "Hf8 2.52 2.31 -2.62", "C -0.62 1.94 1.38", "C -1.49 2.56 2.26", "C -2.61 1.88 2.74", "C -2.83 0.57 2.35", "H 0.07 -1.00 0.21", "H 0.95 0.37 0.09", "H 0.28 2.45 1.05", "H -1.29 3.58 2.58", "H -3.29 2.38 3.41", "H -3.69 0.03 2.73", "H -2.14 -1.09 1.18", "O -1.11 2.14 -1.92", "Hf 2.71 5.99 -0.64", "O -0.82 -0.24 -4.13", "O 3.37 4.11 -2.86", "F 2.67 0.51 -0.95", "Hf 0.96 6.23 -5.69", "F -2.07 -1.18 -1.31", "Hf 3.94 7.75 -5.24", "Hf 3.77 4.43 -4.93", "F 1.10 0.65 -2.76", "O 2.76 2.40 -4.71", "F -0.90 -2.88 0.04", "O -2.84 0.58 -2.88", "O 0.78 3.29 -3.38", "Hf -0.25 3.99 -1.76", "F 4.35 2.22 -1.48", "O 3.64 0.54 -3.15", "F 0.28 -1.68 -2.24", "F 2.09 -1.95 -0.54", "F 0.84 4.86 -0.18", "Hf 5.30 4.01 -1.95", "O 5.09 5.97 -5.18", "O 4.81 5.91 -1.54", "O 2.01 4.42 -6.27"]}, "run_times": ["the ground state of a slab in VASP, in PBEsol and then r²SCAN and then HSE06, with its answer to a field (146 atoms): 4,581 s on 16 vCPUs (AMD EPYC).", "a core hole of a slab in VASP, in PBEsol and then r²SCAN and then HSE06, 8 runs (146 atoms): 2,115 to 3,879 s each on 16 vCPUs (AMD EPYC, Intel Xeon)."]}